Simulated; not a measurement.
{"formula": "C4H14F5N2Sc", "space_group": "Ibam", "property": "lattice thermal conductivity", "of": {"temperature_K": 300}, "method": {"name": "the phonons' Boltzmann equation with three-phonon, four-phonon and isotope scattering, and wave-like tunnelling between branches, on forces from r²SCAN+rVV10", "program": "The DFT code, phono3py 4.13 and FourPhonon 1.3, with our own scripts for the force constants", "known_error": "In our tests near 300 K, some in PBEsol, crystals that were too anharmonic for this method or had imaginary modes came out at 0.3 to 4 times the measured value."}, "notes": ["An element's sites are numbered in the order in which the structure lists them.", "Wavevectors q are in the reciprocal axes of the conventional cell. After ≡ comes the shortest equivalent one.", "The remaining notes are on the crystal's structure and ground state.", "The gap in r²SCAN+rVV10 is typically 20 to 30% too narrow, by our tests."], "caution": "Some of these results are doubtful; see the notes after them.", "values": {"conductivity_W_per_m_K": null}, "structure": {"cell": {"a": 9.098, "b": 11.274, "c": 8.245}, "sites": [["N", "8j", 0.2127, 0.2837, 0], ["H", "8j", 0.2041, 0.1936, 0], ["H", "16k", 0.0066, 0.3046, 0.1075], ["H", "16k", 0.1386, 0.5, 0.1065], ["H", "16k", 0.2309, 0.1887, 0.3967], ["Sc", "4a", 0, 0, 0.25], ["C", "8j", 0.064, 0.3373, 0], ["C", "8j", 0.0757, 0.4714, 0], ["F", "4c", 0, 0, 0], ["F", "16k", 0.1551, 0.1258, 0.2412]], "relaxed_in": "r²SCAN+rVV10", "starting_structure": "a measured one from the Crystallography Open Database"}, "ground_state": {"method": "r²SCAN+rVV10", "program": "dft", "energy_above_hull_meV_per_atom": 45, "magnetic_order": "none"}, "notes_on_the_results": {"notes": ["The conductivity isn't settled, since the calculation gives its phonons a mean width of 30.4% of their frequencies, counting none as over 100%, which is too wide for the method, whose limit is 8%. That width may be the method's error, since the crystal has stiff bonds, with phonons up to 3493 cm⁻¹, and where such bonds swing, as in a molecular ion, this method can overstate four-phonon scattering. Without four-phonon scattering, whose calculated rates are unsure once they are so high, the mean width would be 6.9%. The fitted force constants give no imaginary phonon.", "Much of the heat would pass by tunnelling between modes, which this method overestimates in a crystal of weakly bound layers, chains or molecules. The solution itself came to 1.81 W/(m K), as a mean over directions. That and the figures below may be far off, and count as no values. In our tests, crystals that were too anharmonic mostly came out at 0.4 to 0.9 times their measured conductivities, but CuI at 4 times. The force constants were fitted to the forces in 36 randomly displaced supercells, with Born charges found by perturbation theory with r²SCAN.", "By direction, the solution came to 1.29 W/(m K) along a, 1.68 along b and 2.46 along c. The lowest isn't settled, since much of it is tunnelling between modes, which this method overestimates across weakly bound layers or chains. The middle principal value, 1.68, may be too high, since 88% of it is tunnelling between modes, which this method overestimates across weakly bound chains or molecules.", "The heat capacity is 2.07 MJ/(m³ K). In displacements as large as classical thermal motion's, the cubic forces are 15% of the harmonic ones. The strongest bonds set that figure, which says little of a loosely held atom. Over all the modes, most of which carry little heat, the phonons' widths are on average 30.4% of their frequencies, and would be 6.9% without four-phonon scattering. Four-phonon collisions make 42% of the scattering of those that carry the heat.", "Half of the heat is carried by phonons below 77 cm⁻¹, and nine tenths below 464, in a spectrum that reaches 3493 and whose widest gap runs from 1686 to 2997. Half is carried by free paths of over 0.73 nm, in modes that hold 4.9% of the heat capacity. Half is carried by phonons that are faster than 1.8 km/s, and half by those that live longer than 0.47 ps. These medians follow whichever modes still carry the heat, so more scattering can raise them.", "By frequency, in steps of 100 cm⁻¹ from zero, the shares of the heat are 59, 13, 10, 7, 6 and 5%. By branch, counted from the lowest at each wavevector, the first 6 carry 10, 18, 3, 7, 4 and 4%, and the other 150 together 54%.", "These are the 8 modes with the largest shares of the heat on this mesh of 90 wavevectors, each with its number of equivalent wavevectors, its frequency, speed and lifetime, and their joint share: branch 2 at q = (0, 0, 1/5), ×2, 25 cm⁻¹, 2.8 km/s, 6.8 ps, 6.8%; branch 2 at q = (0, 1/3, 0), ×2, 32 cm⁻¹, 3.1 km/s, 3.7 ps, 6.2%; branch 4 at q = (1/3, 0, 0), ×2, 49 cm⁻¹, 2.8 km/s, 1.6 ps, 2.8%; branch 1 at q = (0, 1/3, 0), ×2, 28 cm⁻¹, 2.4 km/s, 2.8 ps, 2.7%; branch 2 at q = (0, 1/3, 1/5), ×4, 32 cm⁻¹, 2.1 km/s, 1.7 ps, 2.0%; branch 1 at q = (0, 0, 1/5), ×2, 17 cm⁻¹, 1.8 km/s, 3.3 ps, 1.4%; branch 2 at q = (1/3, 0, 1/5), ×4, 37 cm⁻¹, 1.8 km/s, 1.0 ps, 1.1%; branch 11 at q = (0, 0, 2/5), ×2, 95 cm⁻¹, 3.2 km/s, 0.87 ps, 1.0%. The modes nearest Γ also stand for the longer waves that the mesh misses, so their shares, and those of the lowest frequencies, depend on the mesh. The four-phonon rates are sampled at random, so the lifetime and share of a mode that is scattered mostly that way can be far off.", "It would be 16% higher without four-phonon scattering, the same with one isotope of each element, and the same by relaxation times, which treat every collision as resisting the flow. Tunnelling between modes gives 87% of it, or 1.6 W/(m K), which is left out of the shares of the heat above. In grains of 100 nm, whose walls scatter every phonon, it is 1.80 W/(m K), or 99% as much. That includes 1.6 W/(m K) of tunnelling, which was calculated again with the walls' scattering added to the modes' widths. Of the heat in those grains, tunnelling aside, half is carried below 80 cm⁻¹ and nine tenths below 468, and the lowest three branches carry 29%. Tunnelling isn't calculated again for the mean values without four-phonon scattering and with one isotope of each element, but is held at 1.6 W/(m K).", "By the fitted force constants, the lowest optical mode at Γ is 54 cm⁻¹, with 81% of its kinetic energy on F (81% on F2) and 13% on C; and the lowest mode of the waves that double the cell, at the zone-boundary point q = (0, 0, 1) ≡ (0, 1, 0), is 18 cm⁻¹, with 54% of its kinetic energy on F (27% on F2 and 27% on F1), 24% on C (12% on C1 and 12% on C2) and 15% on N. Under 40 cm⁻¹ the fit can be off by tens of cm⁻¹, and can hide a weak instability. A mode can be low because its atoms are heavy, so these shares needn't show which atom is held most loosely.", "At 300 K its phonons are strongly damped. Heat then also shifts their frequencies, which is left out, and can change the value by a third or more. The widths and the four-phonon share may be too high, and the conductivity too low, since the crystal has stiff bonds, with phonons up to 3493 cm⁻¹, and where such bonds swing, as in a molecular ion, this method can overstate four-phonon scattering. Hydrogen's zero-point motion is large, and its effect on the force constants is left out. In our test, r²SCAN gave LiH 1.5 times its measured conductivity, and NaH 3 times a pressed pellet's.", "In its harmonic spectrum, by frozen waves, a mode at Γ or on the zone's boundary is too soft, beside the calculation's noise, to be sure of its frequency or that it's real."]}, "run_times": {"this_property": ["Drawing of randomly displaced supercells: 5 s on 4 vCPUs (AMD EPYC).", "r²SCAN+rVV10 single point, 40 runs: from 6 s (156 atoms, 4 k-points) to 41 s (260 atoms, 2×2×2 k-mesh) on 16 vCPUs, summing to 11 min.", "r²SCAN DFPT permittivity and Born charges with their ground state (52 atoms, 3×3×3 k-mesh, further k-points of its own for the field's response): 15 s on 16 vCPUs (AMD EPYC).", "phono3py and FourPhonon, phonon Boltzmann transport with three-phonon scattering and randomly sampled four-phonon processes, after a fit of force constants to given forces (52 atoms, 90 three-phonon q-points): 10 min on 16 vCPUs (AMD EPYC).", "Together these used 5.8 vCPU-hours."]}}